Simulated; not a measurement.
{"material": "amorphous SiO₂/largely crystalline HfO₂ with an oxide layer of 50% Mg and 50% W, at 3.6×10¹⁴ cations/cm²", "family": "thinner and thicker dipole layers between amorphous silica and largely crystalline hafnia", "design": {"dopant": "Mg", "codopant": "W", "share": 50, "cations": 4}, "added_cations_1e14_per_cm2": {"Mg": 1.81, "W": 1.81}, "method": "Learned potentials made this structure. NEP89 quenched the two films, and PET-MAD relaxed them, and then, with every mass set to 25 u, melted the middle of the stack at 5000 K, held it at 3200 K for 4.5 ps, cooled it to 1400 K in 9 ps and then to 100 K, and relaxed it. r²SCAN at 500 eV (PAW, Γ point, dipole correction) then relaxed it for up to 12 steps, towards 0.12 eV/Å. Atoms tagged 0 stayed where the potentials put them, and those tagged 2 moved as one body. The undoped stacks' and crystalline oxides' values were calculated beforehand in the DFT code, with the same PAW files. A threshold shift is the vacuum step of a blank, which is the same stack with a layer of HfO₂, less this stack's. The blank's layer has as many cations as this one. What HSE06 adds to the blank is taken from a blank with eight. No cell was tested for whether bonds still join the silica to the hafnia.", "check_against_measurements": "At this dose the method failed its check. With La, Al and Y, mean shifts from the blank were 0.165 V off, where predicting no shift gives 0.166, though the three came out in the measured order. From the stack with no layer, which wasn't the check's zero, they were 0.05 V off. The measured values were interpolated or scaled from other doses, and the other elements and quantities are unchecked at this one. Measured with Mg alone, in other stacks: −0.2 V (Ritzenthaler et al., ICICDT 2015) and −0.5 V (Sato et al., VLSI Symposium 2008), both at unknown doses. No measured shift was compared for W.", "limits": "There is no silicon channel, gate metal or fixed charge, and the layer was put at the interface by hand. The potentials have no explicit long-range electrostatics. PET-MAD's energies favour large dipoles more than r²SCAN's do, so it probably exaggerates differences between layers. The slab's free faces can set its gap. The melt's height is fixed by an assumed volume for each oxide, which the added thickness mostly repeats.", "note": "This is one small glass. Its step scatters from glass to glass by 0.6 to 1.2 V, depending on the layer, so only the mean of many is a prediction. A state's shares are as the DFT code divides it among the atoms, and another division would give other shares.", "zero_of_the_shifts": "The blank only adds HfO₂ to HfO₂, which should shift nothing, yet its vacuum step lies 0.21 ± 0.05 V from that of the stack with no layer, for an unknown cause. So the zero of these shifts is unsure by about that much, and those from the blank were mostly more negative than the measured ones.", "threshold_shift_of_all_cells_V": {"mean": -0.209, "standard_error": 0.069, "cells": 128, "mean_from_the_stack_with_no_layer": 0.004}, "r2SCAN": {"vacuum_step_hafnia_less_silica_eV": -1.387, "slab_gap_eV": 2.977, "highest_filled_state_shares": {"O": 0.95, "Si": 0.03, "Hf": 0.01, "Mg": 0.01, "W": 0.0}, "lowest_empty_state_shares": {"O": 0.39, "Si": 0.02, "Hf": 0.03, "Mg": 0.01, "W": 0.56}, "threshold_shift_V": 0.626, "largest_force_left_eV_per_angstrom": 0.118, "dopants": {"Mg": {"effective_coordination_number": 3.69, "oxygen_bond_angstrom": 2.016, "share_of_its_oxygens_on_Si": 0.25, "share_of_its_oxygens_on_Hf": 0.88}, "W": {"effective_coordination_number": 4.56, "oxygen_bond_angstrom": 1.851, "share_of_its_oxygens_on_Si": 0.3, "share_of_its_oxygens_on_Hf": 0.7}}, "Si_O_Si_bridges": 44, "oxygens_on_one_Si": 8, "O_O_bonds": 0}, "structure_from_the_learned_potentials": {"cell_angstrom": [10.5, 10.5, 28.0], "elements": "O Si O O O Si Si Si Si O O Si O O Si O O Si O O O Si O O O O O Si Si Si O O O O O Si O Si O Si O O O Si Si O O O Si Si O O Si O Si O O O O O O Si O O Si O O O O O O Si Hf O O Hf O Hf O Hf O O Hf O Hf O O O O O Hf Hf Hf O O Hf O O O Hf O Hf O Hf O O O O Hf Hf Hf Hf O Hf O O O Hf O O O O O Hf O Hf O O O O Hf O O O O Hf O O O O O Hf O O O Mg O O Mg O W O O O O W", "tags": "000101101000011110101101111000110100010111000001100111101000011001010111222211211122221111112221221122221111221112222112212122111112211121222211111111111111", "positions_angstrom": [[9.705, 2.914, 5.367], [5.353, 4.503, 6.778], [2.316, 9.972, 5.892], [5.766, 3.621, 10.743], [0.91, 6.389, 7.708], [10.062, 8.864, 13.196], [5.143, 0.333, 13.388], [0.956, 6.766, 6.108], [1.994, 8.51, 11.183], [6.154, 0.969, 7.974], [7.594, 1.298, 5.805], [10.492, 2.656, 8.518], [0.578, 3.699, 7.422], [7.522, 8.395, 10.508], [4.547, 2.568, 11.134], [1.693, 7.313, 10.133], [10.122, 0.077, 10.223], [9.18, 1.547, 6.144], [4.878, 1.594, 12.368], [6.654, 5.392, 6.399], [0.655, 4.75, 11.646], [9.07, 0.446, 11.383], [1.204, 1.643, 8.895], [9.492, 1.834, 12.089], [5.974, 9.71, 12.482], [7.266, 6.103, 17.788], [0.721, 8.776, 12.108], [7.882, 5.614, 7.404], [3.874, 9.891, 6.428], [2.011, 6.292, 8.893], [8.934, 9.776, 12.513], [6.5, 6.094, 10.173], [5.508, 2.968, 6.261], [2.93, 5.546, 12.403], [10.183, 0.298, 5.794], [0.75, 9.684, 6.357], [4.953, 0.424, 5.726], [7.811, 6.995, 9.753], [9.308, 1.839, 7.742], [2.237, 4.597, 11.268], [2.148, 9.88, 10.289], [3.105, 3.257, 11.469], [0.666, 5.363, 5.285], [6.073, 1.426, 6.408], [3.725, 6.947, 6.591], [9.153, 5.271, 6.56], [5.13, 4.514, 8.399], [2.291, 4.902, 9.664], [9.734, 4.764, 10.803], [10.303, 4.247, 6.101], [4.221, 5.457, 6.133], [9.955, 3.567, 9.729], [0.99, 0.072, 9.344], [7.573, 0.496, 10.781], [6.266, 4.612, 9.551], [3.804, 10.355, 7.993], [8.631, 4.313, 11.876], [2.442, 7.147, 5.655], [4.506, 8.368, 6.354], [0.769, 9.697, 7.991], [0.193, 8.203, 5.892], [6.61, 9.688, 10.979], [5.4, 9.868, 9.934], [7.91, 7.113, 8.055], [4.909, 0.551, 8.942], [3.106, 8.023, 12.314], [7.689, 4.542, 8.625], [4.283, 1.762, 9.76], [3.37, 6.848, 8.187], [4.605, 6.699, 14.576], [9.209, 6.221, 10.244], [8.677, 3.024, 12.854], [0.917, 6.58, 22.276], [0.908, 2.578, 20.708], [0.916, 5.103, 20.892], [4.415, 1.326, 22.288], [1.041, 9.437, 16.896], [0.721, 8.196, 18.621], [2.666, 5.429, 22.708], [2.545, 5.209, 17.139], [9.607, 9.254, 19.126], [6.379, 8.196, 16.616], [6.164, 3.989, 21.182], [6.167, 0.178, 22.715], [0.913, 1.323, 22.288], [7.913, 10.356, 20.894], [0.956, 1.316, 15.575], [9.701, 3.721, 19.076], [2.094, 8.008, 14.805], [6.587, 4.562, 15.388], [7.736, 2.071, 18.529], [4.445, 2.848, 18.297], [7.915, 6.579, 22.279], [4.411, 7.826, 20.701], [0.915, 10.358, 20.887], [0.069, 7.616, 15.644], [2.663, 2.62, 22.662], [7.91, 2.579, 20.703], [7.495, 0.106, 17.976], [9.033, 5.104, 17.694], [6.167, 7.869, 22.656], [7.914, 1.327, 22.286], [4.416, 10.354, 20.9], [2.665, 3.987, 21.186], [9.16, 8.621, 16.653], [6.117, 0.778, 14.705], [4.125, 6.669, 17.51], [3.839, 10.293, 14.106], [6.164, 9.241, 21.184], [9.664, 9.244, 21.173], [7.266, 2.684, 15.234], [6.154, 10.275, 16.493], [7.189, 2.618, 13.26], [4.415, 6.574, 22.283], [2.658, 7.872, 22.653], [9.657, 2.623, 22.664], [7.91, 7.829, 20.694], [1.058, 2.571, 18.514], [6.16, 8.83, 19.127], [9.666, 5.434, 22.706], [4.414, 5.103, 20.893], [8.271, 3.229, 17.017], [9.665, 7.874, 22.643], [4.371, 8.392, 18.428], [4.411, 2.575, 20.703], [2.663, 9.24, 21.179], [1.376, 6.841, 17.27], [2.584, 8.926, 19.098], [9.763, 5.753, 15.97], [4.266, 9.833, 17.006], [5.801, 6.044, 16.376], [9.666, 0.179, 22.704], [6.165, 5.427, 22.707], [2.798, 1.681, 18.191], [2.658, 4.141, 18.949], [7.991, 8.187, 18.324], [2.66, 0.177, 22.707], [10.496, 9.604, 14.596], [7.914, 5.106, 20.891], [0.917, 7.828, 20.69], [6.162, 2.62, 22.657], [9.663, 3.991, 21.187], [6.249, 3.415, 19.1], [9.615, 6.768, 18.658], [10.121, 1.214, 17.904], [2.717, 9.902, 15.607], [9.797, 7.388, 13.787], [8.609, 0.876, 15.65], [0.282, 4.284, 15.1], [9.291, 3.322, 14.336], [3.028, 6.785, 13.806], [4.358, 4.287, 16.877], [2.108, 5.458, 14.918], [5.918, 1.857, 17.127], [0.995, 3.869, 16.937], [10.223, 0.296, 16.228]]}, "structure_after_r2SCAN": {"cell_angstrom": [10.5, 10.5, 28.0], "elements": "O Si O O O Si Si Si Si O O Si O O Si O O Si O O O Si O O O O O Si Si Si O O O O O Si O Si O Si O O O Si Si O O O Si Si O O Si O Si O O O O O O Si O O Si O O O O O O Si Hf O O Hf O Hf O Hf O O Hf O Hf O O O O O Hf Hf Hf O O Hf O O O Hf O Hf O Hf O O O O Hf Hf Hf Hf O Hf O O O Hf O O O O O Hf O Hf O O O O Hf O O O O Hf O O O O O Hf O O O Mg O O Mg O W O O O O W", "tags": "000101101000011110101101111000110100010111000001100111101000011001010111222211211122221111112221221122221111221112222112212122111112211121222211111111111111", "positions_angstrom": [[9.705, 2.914, 5.367], [5.353, 4.503, 6.778], [2.316, 9.972, 5.892], [5.744, 3.652, 10.738], [0.91, 6.389, 7.708], [10.063, 8.906, 13.073], [5.167, 0.34, 13.305], [0.956, 6.766, 6.108], [2.016, 8.546, 11.106], [6.154, 0.969, 7.974], [7.594, 1.298, 5.805], [10.492, 2.656, 8.518], [0.578, 3.699, 7.422], [7.549, 8.416, 10.476], [4.534, 2.589, 11.098], [1.688, 7.321, 10.108], [10.113, 0.062, 10.165], [9.18, 1.547, 6.144], [4.886, 1.599, 12.304], [6.654, 5.392, 6.399], [0.666, 4.768, 11.648], [9.06, 0.487, 11.296], [1.204, 1.643, 8.895], [9.508, 1.887, 11.954], [6.02, 9.713, 12.438], [7.349, 6.185, 17.589], [0.739, 8.809, 12.013], [7.882, 5.614, 7.404], [3.874, 9.891, 6.428], [2.011, 6.292, 8.893], [8.927, 9.837, 12.442], [6.525, 6.109, 10.168], [5.508, 2.968, 6.261], [3.01, 5.611, 12.251], [10.183, 0.298, 5.794], [0.75, 9.684, 6.357], [4.953, 0.424, 5.726], [7.833, 7.01, 9.738], [9.308, 1.839, 7.742], [2.241, 4.604, 11.234], [2.181, 9.919, 10.237], [3.081, 3.25, 11.454], [0.666, 5.363, 5.285], [6.073, 1.426, 6.408], [3.725, 6.947, 6.591], [9.153, 5.271, 6.56], [5.13, 4.514, 8.399], [2.262, 4.885, 9.63], [9.757, 4.802, 10.77], [10.303, 4.247, 6.101], [4.221, 5.457, 6.133], [9.978, 3.591, 9.714], [0.994, 0.081, 9.322], [7.563, 0.526, 10.698], [6.269, 4.629, 9.548], [3.804, 10.355, 7.993], [8.611, 4.364, 11.795], [2.442, 7.147, 5.655], [4.506, 8.368, 6.354], [0.769, 9.697, 7.991], [0.193, 8.203, 5.892], [6.632, 9.7, 10.932], [5.39, 9.862, 9.923], [7.91, 7.113, 8.055], [4.909, 0.551, 8.942], [3.173, 8.1, 12.192], [7.689, 4.542, 8.625], [4.28, 1.78, 9.726], [3.37, 6.848, 8.187], [4.709, 6.785, 14.392], [9.249, 6.26, 10.21], [8.686, 3.054, 12.74], [1.01, 6.668, 22.06], [1.002, 2.666, 20.492], [1.01, 5.191, 20.677], [4.508, 1.414, 22.073], [1.115, 9.53, 16.716], [0.811, 8.269, 18.418], [2.76, 5.518, 22.493], [2.631, 5.271, 16.914], [9.702, 9.324, 18.918], [6.495, 8.262, 16.388], [6.258, 4.077, 20.966], [6.26, 0.266, 22.499], [1.007, 1.411, 22.072], [8.006, 10.445, 20.678], [0.961, 1.416, 15.328], [9.796, 3.799, 18.866], [2.161, 8.044, 14.666], [6.664, 4.634, 15.211], [7.83, 2.16, 18.349], [4.538, 2.932, 18.087], [8.009, 6.667, 22.063], [4.505, 7.915, 20.485], [1.008, 10.446, 20.671], [0.136, 7.64, 15.471], [2.757, 2.708, 22.447], [8.004, 2.668, 20.487], [7.598, 0.204, 17.818], [9.102, 5.175, 17.495], [6.261, 7.957, 22.44], [8.008, 1.416, 22.071], [4.509, 10.442, 20.684], [2.758, 4.076, 20.971], [9.25, 8.646, 16.486], [6.135, 0.814, 14.592], [4.215, 6.736, 17.296], [3.862, 10.288, 13.998], [6.258, 9.329, 20.968], [9.757, 9.332, 20.957], [7.282, 2.744, 15.109], [6.258, 10.313, 16.359], [7.207, 2.623, 13.138], [4.509, 6.662, 22.068], [2.752, 7.96, 22.438], [9.751, 2.712, 22.449], [8.004, 7.917, 20.478], [1.16, 2.652, 18.307], [6.252, 8.915, 18.904], [9.759, 5.522, 22.491], [4.508, 5.191, 20.678], [8.356, 3.297, 16.831], [9.759, 7.963, 22.428], [4.454, 8.428, 18.264], [4.505, 2.664, 20.488], [2.757, 9.328, 20.963], [1.466, 6.898, 17.085], [2.672, 8.994, 18.893], [9.861, 5.776, 15.78], [4.368, 9.886, 16.874], [5.888, 6.139, 16.159], [9.76, 0.268, 22.488], [6.259, 5.516, 22.491], [2.896, 1.766, 17.978], [2.741, 4.224, 18.744], [8.085, 8.229, 18.142], [2.754, 0.266, 22.492], [10.549, 9.638, 14.451], [8.008, 5.195, 20.675], [1.011, 7.917, 20.474], [6.255, 2.708, 22.442], [9.756, 4.08, 20.972], [6.336, 3.526, 18.894], [9.708, 6.825, 18.469], [10.214, 1.297, 17.708], [2.799, 9.93, 15.524], [9.794, 7.427, 13.641], [8.647, 0.9, 15.487], [0.36, 4.302, 14.892], [9.319, 3.353, 14.204], [3.111, 6.854, 13.656], [4.445, 4.355, 16.667], [2.201, 5.508, 14.738], [6.02, 1.945, 16.944], [1.108, 3.909, 16.715], [10.284, 0.373, 16.039]]}, "run_times": ["melt and quench of 2 cells with the learned potential PET-MAD, 64 runs (156 atoms): 2,168 to 6,032 s each on 4 vCPUs (AMD EPYC, Intel Xeon).", "r²SCAN relaxation, 128 runs (156 atoms): 76 to 901 s each on 16 vCPUs (AMD EPYC, Intel Xeon).", "HSE06 single point, 4 runs (156 atoms): 387 to 695 s each on 16 vCPUs (AMD EPYC)."]}